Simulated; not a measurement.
{"formula": "KGdThTe6", "space_group": "Amm2", "property": "orbital make-up of the electronic states", "method": {"name": "r²SCAN+rVV10, with Löwdin's projections of the states", "program": "our DFT code", "known_error": "In our tests on 61 crystals, our DFT code and VASP agreed within 0.05 eV on a centre and 1 point on a share nine times in ten, but another choice of orbitals often changes a share by 10 to 60% of itself, and typically moves a centre by 0.1 eV, or by 0.3 for an early metal's d and 0.7 for a metal's p."}, "notes": ["Our DFT code projects the states on free atoms' orbitals, made orthogonal by Löwdin's method, and our own script averages over energy, so counts and shares are approximate.", "A shell's centre is the mean energy of the middle 80% of its filled states, over all its element's atoms, and its marks are the means around their 10% and 90% points. Its count includes its share of the bonds, so a formally empty shell has one too.", "r²SCAN puts Gd's filled 4f states about 3 eV too high, and its empty ones too low.", "Energies are from the valence-band top, and states are counted down to −12 eV, or −17 for K 3p, Gd 5d, Th 6d, Te 5s and Te 5p. A shell may have gaps between its marks, so its centre is a mean and needn't be a level. Weight in a distant band can pull a mark far out, and the centre too.", "The shares of the highest filled and the lowest empty state are means over any states that are degenerate with them. Those within 0.3 eV can differ, since a flatter band nearby can outweigh that state.", "In reality the 5f states of Th are much changed by spin–orbit coupling and by correlation, which are left out, so their figures are only a rough guide.", "The rest of the states lies in shells that aren't named, such as most elements' outer s, or in no orbital, as between the atoms. Most metals' empty p shells aren't projected on, so their neighbours' counts and shares take in part of that weight.", "The d shells of Gd and Th are wide enough to take in part of the neighbours' states, so their weight in the filled states can be too high.", "The f shell of Th is empty in the free atom, so its count is mixed in from other states, and its weight in the filled states depends much on the projection.", "The remaining notes are on the crystal's structure and ground state.", "r²SCAN+rVV10 can choose the wrong magnetic order, or give one to a crystal that really has none."], "caution": "The crystal's structure or ground state is in some doubt; see the notes after the results.", "structure": {"cell": {"a": 6.201, "b": 4.425, "c": 23.496}, "sites": [["K", "2a", 0, 0, 0], ["Gd", "2a", 0, 0, 0.1841], ["Th", "2b", 0.5, 0, 0.8192], ["Te", "2a", 0, 0, 0.7799], ["Te", "2b", 0.5, 0, 0.2257], ["Te", "4c", 0.2247, 0, 0.6048], ["Te", "4c", 0.2758, 0, 0.4015]], "relaxed_in": "r²SCAN+rVV10", "starting_structure": "a calculated one, made by putting other elements into a structure from the Materials Project or the Crystallography Open Database and relaxing it with the learned potential PET-OMat"}, "values": {"filled_shells": {"K 3p": {"electrons_per_atom": 6.0, "centre_eV": -14.27, "lower_mark_eV": -14.3, "upper_mark_eV": -14.2}, "Gd 5d": {"electrons_per_atom": 2.0, "centre_eV": null, "lower_mark_eV": null, "upper_mark_eV": -0.5}, "Gd 4f": {"electrons_per_atom": 7.1, "centre_eV": -5.03, "lower_mark_eV": -5.1, "upper_mark_eV": -5.0}, "Th 6d": {"electrons_per_atom": 2.5, "centre_eV": null, "lower_mark_eV": null, "upper_mark_eV": -1.0}, "Th 5f": {"electrons_per_atom": 0.6, "centre_eV": -1.38, "lower_mark_eV": -4.2, "upper_mark_eV": -0.5}, "Te 5s": {"electrons_per_atom": 1.8, "centre_eV": -10.61, "lower_mark_eV": -12.3, "upper_mark_eV": -8.2}, "Te 5p": {"electrons_per_atom": 4.4, "centre_eV": -2.18, "lower_mark_eV": -4.1, "upper_mark_eV": -0.6}}, "shares_within_0.3_eV_of_the_valence_band_top_percent": {"Te 5p": 80, "Gd 5d": 11, "Th 5f": 3, "Th 6d": 2, "Gd 4f": 2, "the rest": 2}, "shares_within_0.3_eV_of_the_conduction_band_bottom_percent": {"Te 5p": 85, "Te 5s": 5, "Gd 5d": 4, "Th 6d": 1, "Th 5f": 1, "the rest": 3}, "shares_of_the_highest_filled_state_percent": {"Te 5p": 80, "Gd 5d": 14, "Th 5f": 4, "the rest": 1}, "shares_of_the_lowest_empty_state_percent": {"Te 5p": 85, "Te 5s": 5, "Gd 5d": 5, "Th 6d": 1, "the rest": 3}, "other_spins_edge_below_the_valence_band_top_eV": 0.02, "other_spins_edge_above_the_conduction_band_bottom_eV": 0.03, "top_and_bottom_have_opposite_spins": false}, "ground_state": {"method": "r²SCAN+rVV10", "program": "our DFT code", "energy_above_hull_meV_per_atom": 37, "magnetic_order": "ferromagnetic", "kind_of_order_is_decided_in_this_method": false}, "notes_on_the_results": {"notes": ["Part of Gd 5d lies far down, among the s bands, which pull its lower mark down to −9.2 eV, and can pull its centre too, which comes out at −2.44 eV, so neither is given as a value.", "Part of Th 6d lies far down, among the s bands, which pull its lower mark down to −9.9 eV, and can pull its centre too, which comes out at −3.10 eV, so neither is given as a value.", "The highest energy at which K 3p holds most of the states is −14.19 eV, and the next band begins 1.50 eV above that.", "These states are calculated without spin–orbit coupling, which would split Gd 4f, Te 5p, Th 5f and Th 6d, and could mix or swap the make-up of the band edges.", "The remaining notes are on the crystal's structure and ground state.", "The magnetic order is undecided, since the lowest states are too close to rank with confidence.", "In r²SCAN+rVV10, a gap as narrow as this crystal's is often half the real one, or less."]}, "run_times": {"this_property": ["Our DFT code, r²SCAN+rVV10 single point with density of states (9 atoms, 245 k-points, 1,521-point k-mesh for the density of states, spin-polarised): 6.7 min on 16 vCPUs (Intel Xeon)."]}}